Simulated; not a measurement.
{"formula": "Co3O4", "space_group": "Fd-3m", "property": "altermagnetism and spin splitting", "method": {"name": "r²SCAN+U (U = 2.3 eV on Co)", "program": "dft", "known_error": "Its classing of a given order agreed with a second analysis for all 137 antiferromagnets in our tests, so it is as sure as the calculated order and structure."}, "notes": ["The remaining notes are on the crystal's structure and ground state.", "In our tests on oxides, the gap in r²SCAN with a U missed measured ones by 0.5 eV on average, and was about as often too wide as too narrow.", "r²SCAN+U can choose the wrong magnetic order, or give one to a crystal that really has none."], "structure": {"origin_choice": 2, "cell": {"a": 8.085}, "sites": [["Co", "8a", 0.125, 0.125, 0.125], ["Co", "16d", 0.5, 0.5, 0.5], ["O", "32e", 0.2639, 0.2639, 0.2639]], "relaxed_in": "r²SCAN+U (U = 2.3 eV on Co)", "starting_structure": "a calculated one from the Materials Project"}, "values": {"is_altermagnet": false, "largest_spin_moment_within_a_sphere_μB": 2.45}, "measured": ["Measured: ordered moment 3.25 μB (for Co, 4.2 K, Co2+ site).", "Measured: ordered moment 3.26 μB (spinel, for Co, 4.2 K, Co2+ on tetrahedral A sites)."], "ground_state": {"method": "r²SCAN+U", "program": "dft", "energy_above_hull_meV_per_atom": 0, "magnetic_order": "antiferromagnetic"}, "notes_on_the_results": {"notes": ["In the calculated order, spins are opposed in 3/4 of the Co1–Co1 pairs at 3.50 Å. An element's sites are numbered as they come in the structure. The real crystal's pattern can be another.", "It isn't an altermagnet, since a translation takes one spin's atoms to the other's, which makes the two spins' bands the same at every k-point. None of the orders that were searched is one.", "The remaining notes are on the crystal's structure and ground state.", "The crystal's relaxation began in space group Imma with 14 atoms in the primitive cell, and ended within 0.03 Å of the higher symmetry of space group Fd-3m."]}}